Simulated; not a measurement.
{"formula": "La2MgPtO6", "space_group": "P2_1/c", "property": "infrared spectrum", "method": {"name": "r²SCAN, from the harmonic vibrations at Γ and the Born charges", "program": "dft", "known_error": "In our tests of r²SCAN on 200 measured infrared and Raman lines of 41 crystals, half of the frequencies were within 1.6% and nine in ten within 7%, soft ones worst, but no intensity was compared with a measurement."}, "notes": ["By symmetry, the optical modes are 12Ag + 12Bg, seen in Raman spectra alone; and 17Au + 16Bu, seen in infrared spectra alone.", "Only a few kinds of bond are examined in naming a mode's motion, so it may also stretch others.", "The lines are at their harmonic, transverse frequencies. Stability away from Γ wasn't calculated. Intensities are areas, averaged over directions and for a mole of the formula as it's written. A relative one has the largest as 100, and is null where symmetry forbids the line. Brackets give the direction of the field that is absorbed. Only the main shares of the kinetic energy are given.", "The values leave out spin–orbit coupling.", "The remaining notes are on the crystal's structure and ground state.", "In our tests on compounds of Rh, Ir, Pd, Pt or Au with oxygen or a halogen, the gap in r²SCAN was typically 30 to 50% narrower than HSE06's, which may itself be too wide."], "caution": "Some of these results are doubtful; see the notes after them.", "structure": {"cell": {"a": 5.589, "b": 5.642, "c": 9.692, "beta": 125.23}, "sites": [["La", "4e", 0.2589, 0.0414, 0.7498], ["Mg", "2a", 0, 0, 0], ["Pt", "2d", 0.5, 0, 0.5], ["O", "4e", 0.1695, 0.0187, 0.2519], ["O", "4e", 0.2567, 0.7087, 0.0443], ["O", "4e", 0.3372, 0.2129, 0.0446]], "relaxed_in": "r²SCAN", "starting_structure": "a calculated one from the Open Quantum Materials Database"}, "values": {"infrared_active_lines": 33, "strongest_line_cm-1": 402, "its_intensity_km_per_mol": 1060, "total_intensity_km_per_mol": 7452, "highest_polar_longitudinal_frequency_cm-1": 676, "lines": [{"frequency_cm-1": 81, "symmetry": "Au (∥ b)", "relative_intensity": 0, "raman_active": false, "kinetic_energy": "La 84%"}, {"frequency_cm-1": 87, "symmetry": "Ag", "relative_intensity": null, "raman_active": true, "kinetic_energy": "La 91%"}, {"frequency_cm-1": 97, "symmetry": "Bg", "relative_intensity": null, "raman_active": true, "kinetic_energy": "La 97%"}, {"frequency_cm-1": 121, "symmetry": "Au (∥ b)", "relative_intensity": 10, "raman_active": false, "kinetic_energy": "La 67%, Pt 25%"}, {"frequency_cm-1": 123, "symmetry": "Bu (⊥ b)", "relative_intensity": 4, "raman_active": false, "kinetic_energy": "Pt 46%, La 42%"}, {"frequency_cm-1": 132, "symmetry": "Ag", "relative_intensity": null, "raman_active": true, "kinetic_energy": "La 73%, O 27%"}, {"frequency_cm-1": 134, "symmetry": "Ag", "relative_intensity": null, "raman_active": true, "kinetic_energy": "La 94%"}, {"frequency_cm-1": 135, "symmetry": "Au (∥ b)", "relative_intensity": 13, "raman_active": false, "kinetic_energy": "Pt 56%, La 27%"}, {"frequency_cm-1": 135, "symmetry": "Bu (⊥ b)", "relative_intensity": 18, "raman_active": false, "kinetic_energy": "La 45%, Pt 38%"}, {"frequency_cm-1": 138, "symmetry": "Bu (⊥ b)", "relative_intensity": 34, "raman_active": false, "kinetic_energy": "La 46%, Pt 42%"}, {"frequency_cm-1": 147, "symmetry": "Bu (⊥ b)", "relative_intensity": 24, "raman_active": false, "kinetic_energy": "La 61%, Pt 24%"}, {"frequency_cm-1": 148, "symmetry": "Bg", "relative_intensity": null, "raman_active": true, "kinetic_energy": "La 98%"}, {"frequency_cm-1": 150, "symmetry": "Au (∥ b)", "relative_intensity": 16, "raman_active": false, "kinetic_energy": "La 56%, Pt 30%"}, {"frequency_cm-1": 159, "symmetry": "Bg", "relative_intensity": null, "raman_active": true, "kinetic_energy": "La 77%, O 23%"}, {"frequency_cm-1": 163, "symmetry": "Bg", "relative_intensity": null, "raman_active": true, "kinetic_energy": "O 92%"}, {"frequency_cm-1": 166, "symmetry": "Au (∥ b)", "relative_intensity": 0, "raman_active": false, "kinetic_energy": "Pt 82%"}, {"frequency_cm-1": 192, "symmetry": "Ag", "relative_intensity": null, "raman_active": true, "kinetic_energy": "O 65%, La 35%"}, {"frequency_cm-1": 197, "symmetry": "Bg", "relative_intensity": null, "raman_active": true, "kinetic_energy": "O 100%"}, {"frequency_cm-1": 238, "symmetry": "Ag", "relative_intensity": null, "raman_active": true, "kinetic_energy": "O 98%"}, {"frequency_cm-1": 266, "symmetry": "Ag", "relative_intensity": null, "raman_active": true, "kinetic_energy": "O 96%"}, {"frequency_cm-1": 279, "symmetry": "Au (∥ b)", "relative_intensity": 0, "raman_active": false, "kinetic_energy": "O 92%"}, {"frequency_cm-1": 281, "symmetry": "Au (∥ b)", "relative_intensity": 0, "raman_active": false, "kinetic_energy": "O 93%"}, {"frequency_cm-1": 289, "symmetry": "Bu (⊥ b)", "relative_intensity": 9, "raman_active": false, "kinetic_energy": "O 78%"}, {"frequency_cm-1": 296, "symmetry": "Bu (⊥ b)", "relative_intensity": 20, "raman_active": false, "kinetic_energy": "O 91%"}, {"frequency_cm-1": 307, "symmetry": "Ag", "relative_intensity": null, "raman_active": true, "kinetic_energy": "O 98%"}, {"frequency_cm-1": 307, "symmetry": "Bg", "relative_intensity": null, "raman_active": true, "kinetic_energy": "O 95%"}, {"frequency_cm-1": 308, "symmetry": "Au (∥ b)", "relative_intensity": 11, "raman_active": false, "kinetic_energy": "Mg 65%, O 33%"}, {"frequency_cm-1": 309, "symmetry": "Bu (⊥ b)", "relative_intensity": 18, "raman_active": false, "kinetic_energy": "O 65%, Mg 21%"}, {"frequency_cm-1": 325, "symmetry": "Au (∥ b)", "relative_intensity": 25, "raman_active": false, "kinetic_energy": "O 59%, Mg 21%, Pt 18%"}, {"frequency_cm-1": 333, "symmetry": "Au (∥ b)", "relative_intensity": 6, "raman_active": false, "kinetic_energy": "Mg 51%, O 36%"}, {"frequency_cm-1": 335, "symmetry": "Bu (⊥ b)", "relative_intensity": 11, "raman_active": false, "kinetic_energy": "Mg 72%, O 20%"}, {"frequency_cm-1": 342, "symmetry": "Bu (⊥ b)", "relative_intensity": 11, "raman_active": false, "kinetic_energy": "Mg 69%, O 23%"}, {"frequency_cm-1": 356, "symmetry": "Bg", "relative_intensity": null, "raman_active": true, "kinetic_energy": "O 91%"}, {"frequency_cm-1": 357, "symmetry": "Au (∥ b)", "relative_intensity": 59, "raman_active": false, "kinetic_energy": "Mg 70%, O 29%"}, {"frequency_cm-1": 369, "symmetry": "Bg", "relative_intensity": null, "raman_active": true, "kinetic_energy": "O 95%"}, {"frequency_cm-1": 375, "symmetry": "Ag", "relative_intensity": null, "raman_active": true, "kinetic_energy": "O 100%"}, {"frequency_cm-1": 377, "symmetry": "Bu (⊥ b)", "relative_intensity": 5, "raman_active": false, "kinetic_energy": "Mg 79%", "motion": "stretches Mg–O"}, {"frequency_cm-1": 382, "symmetry": "Ag", "relative_intensity": null, "raman_active": true, "kinetic_energy": "O 100%"}, {"frequency_cm-1": 383, "symmetry": "Au (∥ b)", "relative_intensity": 0, "raman_active": false, "kinetic_energy": "O 76%, Mg 20%"}, {"frequency_cm-1": 393, "symmetry": "Bu (⊥ b)", "relative_intensity": 66, "raman_active": false, "kinetic_energy": "O 80%"}, {"frequency_cm-1": 398, "symmetry": "Au (∥ b)", "relative_intensity": 0, "raman_active": false, "kinetic_energy": "O 74%, Mg 21%"}, {"frequency_cm-1": 402, "symmetry": "Bu (⊥ b)", "relative_intensity": 100, "raman_active": false, "kinetic_energy": "O 83%"}, {"frequency_cm-1": 434, "symmetry": "Bu (⊥ b)", "relative_intensity": 3, "raman_active": false, "kinetic_energy": "O 98%"}, {"frequency_cm-1": 452, "symmetry": "Bg", "relative_intensity": null, "raman_active": true, "kinetic_energy": "O 100%"}, {"frequency_cm-1": 460, "symmetry": "Au (∥ b)", "relative_intensity": 6, "raman_active": false, "kinetic_energy": "O 74%, Mg 25%", "motion": "stretches Mg–O"}, {"frequency_cm-1": 577, "symmetry": "Bu (⊥ b)", "relative_intensity": 0, "raman_active": false, "kinetic_energy": "O 90%", "motion": "stretches Pt–O and Mg–O"}, {"frequency_cm-1": 577, "symmetry": "Au (∥ b)", "relative_intensity": 81, "raman_active": false, "kinetic_energy": "O 90%", "motion": "stretches Pt–O and Mg–O"}, {"frequency_cm-1": 586, "symmetry": "Bu (⊥ b)", "relative_intensity": 79, "raman_active": false, "kinetic_energy": "O 90%", "motion": "stretches Pt–O and Mg–O"}, {"frequency_cm-1": 592, "symmetry": "Bu (⊥ b)", "relative_intensity": 68, "raman_active": false, "kinetic_energy": "O 92%", "motion": "stretches Pt–O and Mg–O"}, {"frequency_cm-1": 593, "symmetry": "Au (∥ b)", "relative_intensity": 0, "raman_active": false, "kinetic_energy": "O 91%", "motion": "stretches Pt–O"}, {"frequency_cm-1": 607, "symmetry": "Au (∥ b)", "relative_intensity": 4, "raman_active": false, "kinetic_energy": "O 91%", "motion": "stretches Pt–O"}, {"frequency_cm-1": 613, "symmetry": "Bg", "relative_intensity": null, "raman_active": true, "kinetic_energy": "O 100%", "motion": "stretches Pt–O"}, {"frequency_cm-1": 613, "symmetry": "Ag", "relative_intensity": null, "raman_active": true, "kinetic_energy": "O 100%", "motion": "stretches Pt–O"}, {"frequency_cm-1": 616, "symmetry": "Ag", "relative_intensity": null, "raman_active": true, "kinetic_energy": "O 100%", "motion": "stretches Pt–O"}, {"frequency_cm-1": 646, "symmetry": "Bg", "relative_intensity": null, "raman_active": true, "kinetic_energy": "O 100%", "motion": "stretches Pt–O"}, {"frequency_cm-1": 671, "symmetry": "Bg", "relative_intensity": null, "raman_active": true, "kinetic_energy": "O 100%", "motion": "stretches Pt–O and Mg–O"}, {"frequency_cm-1": 675, "symmetry": "Ag", "relative_intensity": null, "raman_active": true, "kinetic_energy": "O 100%", "motion": "stretches Pt–O"}]}, "ground_state": {"method": "r²SCAN", "program": "dft", "energy_above_hull_meV_per_atom": 0, "magnetic_order": "none"}, "notes_on_the_results": {"notes": ["The second strongest line, at 577 cm⁻¹, is 81% as strong as the strongest, so a small error could make them change places.", "The Born charges, as means over directions and each element's atoms, are 4.31 for La, 2.55 for Mg, 2.33 for Pt and −2.25 for O. A line's dipole needn't follow from the mean Born charges, since their principal values run from −2.98 to −1.68 for O."]}, "run_times": {"this_property": ["r²SCAN DFPT Γ-point phonons, permittivity and Born charges with their ground state (20 atoms, 75 k-points, further k-points of its own for the field's response): 63 s on 16 vCPUs (AMD EPYC)."]}}